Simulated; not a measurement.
{"formula": "Ca3Au4P2", "space_group": "C2/m", "property": "electric field gradients and quadrupole couplings", "method": {"name": "r²SCAN", "program": "dft", "known_error": "These runs use's own PAW data, which differ from the ground state's."}, "notes": ["The gradients are for atoms at rest. Vzz is the tensor's principal value of largest size. A coupling is the size of eQVzz/h, for the isotope's tabulated quadrupole moment Q (Stone, IAEA, INDC(NDS)-0833, 2021). A site's number counts its element's sites in the structure's order.", "Spin–orbit coupling is left out, which can move the gradients at and beside Au. In our tests it moved some heavy elements' by next to nothing, and Bi's in Bi₂Se₃ by over half."], "caution": "Some of these results are doubtful; see the notes after them.", "values": {"sites": {"Ca1": {"Vzz_1e21_V_per_m2": -0.57, "asymmetry": 0.31, "isotope": "43Ca", "quadrupole_coupling_size_MHz": 0.567, "highest_NQR_line_MHz": 0.12}, "Ca2": {"Vzz_1e21_V_per_m2": -0.59, "asymmetry": 0.82, "isotope": "43Ca", "quadrupole_coupling_size_MHz": 0.585, "highest_NQR_line_MHz": 0.117}, "Au1": {"Vzz_1e21_V_per_m2": 50.3, "asymmetry": 0.22, "Vzz_axis": "at 88° to its shortest bond (to P)", "isotope": "197Au", "quadrupole_coupling_size_MHz": 665, "highest_NQR_line_MHz": 335}, "Au2": {"Vzz_1e21_V_per_m2": 42.3, "asymmetry": 0.56, "Vzz_axis": "at 89° to its shortest bond (to P)", "isotope": "197Au", "quadrupole_coupling_size_MHz": 559, "highest_NQR_line_MHz": 294}, "P": {"Vzz_1e21_V_per_m2": -5.58, "asymmetry": 0.33}}}, "structure": {"cell": {"a": 10.862, "b": 4.331, "c": 8.636, "beta": 108.68}, "sites": [["Ca", "2a", 0, 0, 0], ["Ca", "4i", 0.3336, 0, 0.3448], ["Au", "4i", 0.0517, 0, 0.373], ["Au", "4i", 0.2811, 0, 0.9253], ["P", "4i", 0.3945, 0, 0.7197]], "relaxed_in": "r²SCAN", "starting_structure": "a calculated one from the Alexandria database"}, "ground_state": {"method": "r²SCAN", "program": "dft", "energy_above_hull_meV_per_atom": 15, "magnetic_order": "none"}, "notes_on_the_results": {"notes": ["By Löwdin's projections in the DFT code, Au1's d orbitals hold 9.63 electrons, and dxy + dx²−y² − (dxz + dyz)/2 − dz² is −0.07, with z along the axis of Vzz; Au2's d orbitals hold 9.68 electrons, and dxy + dx²−y² − (dxz + dyz)/2 − dz² is −0.06, with z along the axis of Vzz. These counts move charge from anions to cations, so they compare only between sites with like neighbours, and to about 0.03 electron. A positive imbalance makes Vzz more positive, but uneven p orbitals, which aren't counted, often outweigh it.", "The gradient at Au1 and Au2 is less sure than the known error says. Those of linear gold(I) were 11 to 38% too small, and those of square-planar gold(III) up to 1.9 mm/s off, most of all where the measured one is near zero.", "At Ca1, Ca2 and P, a coarser mesh of k-points may change the gradient by up to a quarter, or by 0.04 × 10²¹ V/m² where it is small.", "Where the asymmetry is near 1, Vzz's sign and axis say little."]}, "run_times": {"this_property": ["r²SCAN single point with electric field gradients (9 atoms, 2,304 k-points): 72 s on 16 vCPUs (Intel Xeon).", "r²SCAN single point with electric field gradients on a coarser k-mesh as a check (9 atoms, 960 k-points): 53 s on 4 vCPUs (Intel Xeon).", "r²SCAN single point (9 atoms, 480 k-points): 12 s on 16 vCPUs (AMD EPYC).", "Together these used 26 vCPU-minutes."]}}